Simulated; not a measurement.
{"formula": "BaLaCuO4", "space_group": "I4mm", "property": "band gap and magnetic moments under pressure", "method": {"name": "r²SCAN, from cells of slightly less and more volume with the shape and atoms relaxed, at 0 K", "program": "dft", "known_error": "In our tests of r²SCAN on nine mostly stiff crystals without moments, the gap's dE/d ln V was on average 1.0 eV from the measured one and its dE/dP 7 meV per GPa, though a soft crystal's error per GPa can be many times that, and those tests say nothing of a magnet's slopes."}, "notes": ["The remaining notes are on the crystal's structure and ground state.", "r²SCAN can choose the wrong magnetic order, or give one to a crystal that really has none."], "caution": "The crystal's structure or ground state is in some doubt; see the notes after the results.", "structure": {"cell": {"a": 3.907, "c": 12.874}, "sites": [["Ba", "2a", 0, 0, 0], ["La", "2a", 0, 0, 0.28], ["Cu", "2a", 0, 0, 0.6445], ["O", "2a", 0, 0, 0.4661], ["O", "2a", 0, 0, 0.8003], ["O", "4b", 0, 0.5, 0.1536]], "relaxed_in": "r²SCAN", "starting_structure": "a calculated one from the Alexandria database"}, "values": {"gap_slope_with_pressure_meV_per_GPa": 13.6, "gap_slope_with_log_volume_eV": -1.68, "least_direct_gap_slope_with_log_volume_eV": -1.68, "log_moment_slope_with_log_volume": 0.28, "hydrostatic_bulk_modulus_GPa": 123}, "ground_state": {"method": "r²SCAN", "program": "dft", "energy_above_hull_meV_per_atom": 21, "band_gap_eV": 0.68, "magnetic_order": "antiferromagnetic"}, "notes_on_the_results": {"notes": ["With 2% less and more volume (steps of 0.02 in ln V), and the shape and atoms relaxed, in the same magnetic order, the pressure changes by +2.68 and −2.26 GPa, which is a bulk modulus of 123 GPa. Each 1% of volume changes a by 0.25% and c by 0.50%.", "The r²SCAN gap changes by +36 meV when squeezed and by −32 meV when stretched, so dE/d ln V is −1.68 eV and dE/dP is 13.6 meV per GPa.", "The gap stays direct, so the least direct gap has nearly the same slope.", "The integral of the spin density's size, which is 0.19 μB per atom, changes by −0.62% when squeezed and by +0.50% when stretched, so d ln m/d ln V is 0.28.", "The remaining notes are on the crystal's structure and ground state.", "Without a U, the gap in r²SCAN of a compound with moments on an open d shell can be several times too narrow."]}, "run_times": {"this_property": ["r²SCAN relaxation in a fixed cell, 8 runs (14 atoms, 200 k-points, spin-polarised): from 15 s (1 step) to 33 s (5 steps) on 16 vCPUs (AMD EPYC), summing to 3.5 min.", "r²SCAN single point with band energies, 3 runs (14 atoms, 200 k-points, bands at 47 k-points, spin-polarised): 19 to 20 s each on 16 vCPUs (AMD EPYC), summing to 59 s.", "Together these used 72 vCPU-minutes."]}}